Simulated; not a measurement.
{"formula": "Mg4Ta2O9", "space_group": "P-3c1", "property": "point defect", "of": {"defect": "F on O's site", "site": ["O", "6f", 0.2885, 0, 0.25]}, "method": {"name": "HSE06 supercell at one k-point, with the atoms relaxed from where r²SCAN left them after a search in PBEsol, and corrected for its size, with r²SCAN's changes of energy in a larger supercell of 270 atoms", "program": "VASP 6.6.1, with our DFT code for the band gap and the permittivities, and pydefect 0.10.1 for the correction", "known_error": "Twenty donors' levels were 0.13 eV from measured ones on average, but the eight deeper than 0.1 eV were 0.3 off and the worst 1.2; those tests had no larger supercell and no relaxation in the hybrid."}, "notes": ["Only the nearest neighbours are listed, so longer bonds may be left out. An element's sites are numbered in the order in which the structure lists them.", "The remaining notes are on the crystal's structure and ground state.", "In a wide-gap oxide of Ti, V, Nb, Ta, Mo or W, the gap in r²SCAN is typically 0 to 15% below the measured edge of absorption, by our tests."], "caution": "Some of these results are doubtful; see the notes after them.", "structure": {"cell": {"a": 5.156, "c": 14.03}, "sites": [["Mg", "4d", "1/3", "2/3", 0.0162], ["Mg", "4d", "1/3", "2/3", 0.3094], ["Ta", "4c", 0, 0, 0.1426], ["O", "6f", 0.2885, 0, 0.25], ["O", "12g", 0.0287, 0.3467, 0.9153]], "relaxed_in": "r²SCAN", "starting_structure": "a measured one from the Crystallography Open Database"}, "values": {"host_band_gap_eV": 6.04, "stable_charges": [1, 0, -1], "transition_levels": [{"charges": "+1/0", "above_valence_band_eV": 5.35, "below_conduction_band_eV": 0.69}, {"charges": "0/-1", "above_valence_band_eV": 5.48, "below_conduction_band_eV": 0.56}], "capture_of_a_carrier": {"charge_before": 0, "captures": "hole", "zero_phonon_line_eV": 5.35, "relaxation_energy_eV": 1.41, "mean_phonon_energy_meV": 70, "huang_rhys_factor": 20.1, "classical_barrier_to_nonradiative_capture_eV": 2.75, "emission_peak_if_radiative_eV": 3.94, "emission_width_at_300_K_eV": 0.79}}, "ground_state": {"method": "r²SCAN", "program": "our DFT code", "energy_above_hull_meV_per_atom": 0, "magnetic_order": "none"}, "notes_on_the_results": {"notes": ["Charges from +1 to −1 were calculated, in a supercell of 120 atoms whose images lie 10.3 Å apart. There, at one mean-value k-point, away from Γ, VASP relaxed 25 defect structures with PBEsol, and then, with r²SCAN, the best at each charge that the defect held. A relaxation stops, often at its first step in the second functional, once it is predicted to gain under 4 meV more in the first or 8 meV in the second, and that gain is counted. One that runs out of steps may have up to 50 meV left. The size correction (after Kumagai and Oba) uses a static permittivity of 11.4 to 12.9 by axis. Each of two sites of O had its own search through the charges. The numbers here are for the site O1, on which the defect costs least in r²SCAN, to within 0.05 eV, at a charge of 0.", "VASP then relaxed the perfect cell and four of the defect's structures in HSE06, on the same lattice. The perfect cell's atoms moved by up to 0.01 Å, which gained 0.09 eV, and the defect's structures were given the same moves beforehand. The valence-band top is the perfect cell's highest level, moved by r²SCAN's step from its k-point to the true top. The gap of 6.04 eV is HSE06's by our DFT code on r²SCAN's structure, plus the 0.09 eV by which relaxing widened it at the cell's k-point. These values leave out spin–orbit coupling, which narrows the ground state's gap by 0.06 eV.", "With r²SCAN, VASP also relaxed the states that are stable or nearly so in a larger supercell, of 270 atoms whose images lie 15.5 Å apart, and corrected them likewise. That changed their energies by −0.01 eV at +1, −0.01 eV at 0 and −0.05 eV at −1. HSE06 wasn't run in that cell, and its energies at those charges are given the same changes.", "As the Fermi level rises through the gap, the defect's charge goes from +1 to 0, then −1. (+1/0) lies 5.35 eV above the valence-band top and 0.69 eV below the conduction-band bottom. (0/−1) lies 5.48 eV above the valence-band top and 0.56 eV below the conduction-band bottom.", "Counting from the valence-band top, the study from r²SCAN's energies, in HSE06's gap of 5.95 eV on r²SCAN's structure, has (+1/0) at 4.80 eV; (0/−1) unsettled at 5.93 eV. That study's energy at a charge of 0 isn't plain r²SCAN's, whose self-interaction tends to spread a carrier. The trapped electron's energy is taken from its orbital, as calculated in the same structure without that carrier.", "At a charge of +1, it has 2 Mg at 2.05 Å and 2 Ta at 2.36 Å, where O had 2 Mg at 2.03 Å and 2 Ta at 2.11 Å. At a charge of 0, with one unpaired electron and 78% of the atoms' spin on two Ta, it has 2 Mg at 2.00 Å and 2 Ta at 2.38 Å, where O had 2 Mg at 2.03 Å and 2 Ta at 2.11 Å, and lies 0.3 Å off the site. At a charge of −1, it has 2 Mg at 1.96 Å and 2 Ta at 2.41 Å, where O had 2 Mg at 2.03 Å and 2 Ta at 2.11 Å, and lies 0.5 Å off the site.", "The defect's own relaxation in HSE06 gained 0.01 eV at +1, 0.01 eV at 0 and 0.01 eV at −1. With self-interaction taken out, the study in r²SCAN traps an electron 1.16 eV from the conduction-band bottom, at a charge of 0. Methods can differ by half an eV or more on such a carrier, even on one structure.", "At a charge of 0 the defect can capture a hole from the valence-band top, which frees 5.35 eV. The atoms then move, by 2.5 amu^½ Å in mass-weighted distance, and give 1.41 eV to phonons, so the emission peaks at 3.94 eV. Of that relaxation, 0.33 eV is the correction for the cell's size, mostly for the ions' polarisation beyond it. The motion and its forces are only those within the cell. By the forces that set off that motion, the phonons' mean energy is 70 meV, and so the Huang–Rhys factor is 20. That makes the band 0.74 eV wide at half its height in the cold, and 0.79 eV at 300 K. The two states' parabolas cross 2.8 eV up, which is the classical barrier to capture without light. Any error in HSE06's gap passes into these energies. Stiff modes rule the phonons' mean energy, so the Huang–Rhys factor is a lower bound. In our one test, HSE06 put the emission of C in GaN 0.6 eV too low.", "The levels on the other site are only for information, and are from r²SCAN's energies in the first supercell, counted from HSE06's valence-band top. On O2 it costs 0.21 eV more in mid-gap, and has (+1/0) at 4.99 eV; (0/−1) at 5.38 eV.", "The charge 0 is stable by only 0.07 eV, which is within this method's error, so it may not be stable at all. In the study in r²SCAN, the last electron at a charge of −1 is bound hardly more deeply, if at all, than one that traps itself in the perfect crystal, which gains 0.65 eV with its self-interaction avoided. So it may belong or pass to the host, and that charge may not be stable. In such a compound of Ta, HSE06's gap may be too wide as well as too narrow, and the levels' depths err with it."]}, "run_times": {"this_property": ["Our DFT code, HSE06 single point with band energies (30 atoms, 36 k-points, bands at 3 k-points): 1.7 min on 16 vCPUs (AMD EPYC).", "Our DFT code, r²SCAN single point with band energies (30 atoms, 72 k-points, bands at 4 k-points): 19 s on 4 vCPUs (Intel Xeon 6975P-C).", "Our DFT code, r²SCAN DFPT Γ-point phonons, permittivity and Born charges with their ground state (30 atoms, 36 k-points, further k-points of its own for the field's response): 61 s on 16 vCPUs (AMD EPYC).", "pydefect, finite-size charge corrections, 34 runs: 2 to 4 s each on 4 vCPUs, summing to 91 s.", "Its runs, timed or not, include those on the perfect crystal, and the semilocal search for the defect's structures."]}}